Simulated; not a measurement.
{"formula": "SmAlO3", "space_group": "Pnma", "property": "relaxed structure and ground state", "method": {"name": "r²SCANh", "program": "our DFT code", "in_general": "The crystal is relaxed with density functional theory in our DFT code, a plane-wave PAW code, using r²SCANh, a hybrid of r²SCAN with a tenth of exact exchange, with spin. DFT starts from a learned potential's guess (PET-MAD or PET-OMat) where that lies near the starting structure, and from the starting structure too where the guess goes far. A few collinear magnetic orders are tried wherever a moment survives, and the relaxation keeps the starting symmetry unless such an order lowers it. All this is at 0 K, for perfectly ordered crystals, without zero-point energy, spin–orbit coupling, a Hubbard U or long-range dispersion forces. Here r²SCAN relaxes each crystal first and searches its magnetic orders. r²SCANh then relaxes it again on a coarser k-mesh, and its energy is corrected to the usual mesh by the change that r²SCAN shows between the two. That leaves an error of about 2 meV per atom in an insulator, and up to 20 in a metal. Where both functionals give a crystal no moments and a gap of over 0.15 eV, and r²SCAN shows that the coarser mesh displaces its structure, that is corrected in the same way.", "caveats": ["Holding 4f in the core can leave false steps in formation energy against La and Lu, which keep it in the valence. We haven't measured them in r²SCANh. A frozen 4f shell overstates the lanthanides' contraction. In our r²SCAN tests against measured cells, insulators' volumes were typically 2% too large with Pr or Nd and 1 to 2% too small with Dy to Tm, against 0.5% too large with Y, La or Lu.", "Our PAW files hold the 4f electrons of Sm in the core, as those of a trivalent ion, so its 4f moments and levels are left out unless a method treats that shell by name."]}, "notes": ["Sm is calculated as trivalent, with its 4f electrons held in the core, so their moment and levels are left out. Its PAW file is pslibrary's, regenerated by Quantum ESPRESSO 7.5's atomic code with an added f projector that was set by agreement with VASP.", "Holding 4f in the core can leave false steps in formation energy against La and Lu, which keep it in the valence. We haven't measured them in r²SCANh. A frozen 4f shell overstates the lanthanides' contraction. In our r²SCAN tests against measured cells, insulators' volumes were typically 2% too large with Pr or Nd and 1 to 2% too small with Dy to Tm, against 0.5% too large with Y, La or Lu."], "values": {"volume_Å3_per_atom": 10.37, "density_g_per_cm3": 7.22, "band_gap_eV": 6.02, "least_direct_gap_eV": 6.04, "magnetic_order_without_4f_moments": "none"}, "structure": {"cell": {"a": 5.279, "b": 7.45, "c": 5.273}, "sites": [["Sm", "4c", 0.029, 0.25, 0.493], ["Al", "4a", 0, 0, 0], ["O", "4c", 0.4898, 0.25, 0.5673], ["O", "8d", 0.223, 0.536, 0.7237]], "relaxed_in": "r²SCANh", "starting_structure": "a measured one from the Crystallography Open Database", "before_relaxation": {"space_group": "Pnma", "cell": {"a": 5.29, "b": 7.474, "c": 5.291}, "sites": [["Sm", "4c", 0.024, 0.25, 0.495], ["Al", "4a", 0, 0, 0], ["O", "4c", 0.4903, 0.25, 0.5644], ["O", "8d", 0.223, 0.5335, 0.7234]]}}, "measured": ["Measured at an unlisted temperature: a = 5.290 Å, b = 7.474 Å and c = 5.291 Å (Marezio et al., Journal of Solid State Chemistry 4, 11, 1972; COD 1524853). The relaxed volume is 0.9% smaller. In the measured cell, the relaxed fractional coordinates put every atom within 0.03 Å of its measured place."], "notes_on_the_results": {"notes": ["Relaxed SmAlO₃: space group Pnma, 20 atoms in the primitive cell, 10.37 Å³ per atom, 7.22 g/cm³", "Neighbours: Sm has 9 O at 2.33 to 2.87 Å [1 more O at 2.96 Å]. Al has 6 O (2 at 1.89 and 4 at 1.90 Å) [AlO₆ octahedron]. O1 has 2 Al at 1.90 Å (158° apart) and 3 Sm (1 at 2.33, 1 at 2.46 and 1 at 2.87 Å). O2 has 2 Al at 1.89 and 1.90 Å (160° apart) and 3 Sm (1 at 2.37, 1 at 2.50 and 1 at 2.66 Å). The shortest Sm–Al distance is 3.11 Å, Sm–Sm 3.68 Å and Al–Al 3.72 Å.", "Formation energy: −3.648 eV per atom, from rhombohedral Sm (space group R-3m), fcc Al (space group Fm-3m) and O₂ molecules.", "Magnetism: no moments. Sm's 4f moment is left out, since its 4f electrons are held in the core.", "r²SCAN had relaxed the crystal to 10.44 Å³ per atom.", "Band gap (r²SCANh): 6.02 eV, indirect, from the zone-boundary point k = (0.5, 0, 0.5) to Γ. The least direct gap is 6.04 eV, at Γ. On this structure r²SCAN's gap is 5.17 eV, and its least direct gap is 5.19 eV. Here k is in the reciprocal axes of the conventional cell."]}, "run_times": {"this_calculation": ["The learned potential PET-OMat, first guess at the structure, which DFT may not use (20 atoms): 14 s on 4 vCPUs (AMD EPYC).", "Our DFT code, r²SCAN single point, 4 runs (20 atoms): from 2 s (3×3×3 k-mesh) to 19 s (54 k-points, spin-polarised) on 4 vCPUs (AMD EPYC), summing to 39 s.", "Our DFT code, r²SCAN relaxation (20 atoms, 54 k-points, 7 steps): 19 s on 16 vCPUs (AMD EPYC).", "Our DFT code, r²SCANh relaxation (20 atoms, 3×3×3 k-mesh, 7 steps): 2.4 min on 16 vCPUs (AMD EPYC).", "Our DFT code, r²SCAN single point with band energies (20 atoms, 54 k-points, bands at 80 k-points): 5 s on 16 vCPUs (AMD EPYC).", "Our DFT code, r²SCAN single point with band energies (20 atoms, 54 k-points, bands at 23 k-points): 7 s on 4 vCPUs (AMD EPYC).", "Our DFT code, r²SCANh single point with band energies (20 atoms, 24 k-points, bands at 2 k-points): 44 s on 16 vCPUs (AMD EPYC).", "Together these used 60 vCPU-minutes."]}}